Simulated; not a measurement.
{"property": "how strain changes a hop's barrier", "host": "zinc-blende ZnTe", "formula": "ZnTe", "defect": "an interstitial Ca", "symbol": "Ca_i", "method": "Plane-wave PAW DFT, in a supercell of 256 sites with one k-point away from Γ, Gaussian smearing of 0.01 eV and no symmetry, at 0 K and without vibrations, dispersion or spin–orbit coupling. The starts are the lowest form and the highest saddle of the lowest path for long-range travel that a search with elastic bands had found in r²SCAN, without strain and with an older build. r²SCAN relaxed the atoms to 0.005 eV/Å without strain, and to 0.01 at each strain of the series. The saddle, to twice those forces, came from a minimum-mode search that tested its curvature and order once but not its ends, and was mostly followed by relaxations across that mode and our own Newton steps along it. HSE06 and PBEsol each moved the atoms again, without strain. Each method has its own lattice and elastic constants, and its cutoff's middle is 450 eV in r²SCAN, 390 eV in HSE06 and 390 eV in PBEsol. Each relaxed cell was searched for lower electronic states. A strained one starts from the unstrained structure and magnetic order, so another form may come lower under strain. Dipoles come from the stress less the perfect supercell's, averaged over the defect's own symmetry. Charged formation energies have Kumagai and Oba's correction, with r²SCAN's static permittivity and its slope in the strain. Their dipoles take the band edge's own slope, in place of the program's estimated offset. A barrier is a plain difference of energies.", "known_error": "This kind missed its check against measurements. The main methods missed five measured migration volumes, all small, by 93% of their mean size on average. Only one was in a host with a gap, germanium, where r²SCAN has the right sign but over twice the size. No saddle's anisotropy was checked. A migration volume can depend on the supercell's size, mostly in oxides and Ge. In r²SCAN a larger supercell changed 13 of 77 migration volumes by over 10% and 0.5 Å³, with a median of 19% among those. Ten of them were among the 32 in oxides, and two among the five in Ge.", "definitions": "Strain and stress are positive in tension. The conventional cell's a lies along x and its b in the plane of x and y, and tensors are listed as xx, yy, zz, yz, xz and xy. The elastic dipole is minus the formation energy's slope in the strain, with the atoms' chemical potentials fixed. The relaxation volume is that energy's slope in the pressure, where 1 Å³ is 6.24 meV/GPa. It's the crystal's change of volume at a fixed number of sites. An atom's listed neighbours are only its nearest, and may leave out bonds that are over about a tenth longer. A charged defect's values depend on where its electrons go, and have the Fermi level tied to the valence band's top unless they name the conduction band. Where a strain splits either edge, dipoles and slopes take its mean. The barrier is the saddle's energy over the lowest form's, which needn't lie beside it, and leaves out the defect's formation. The migration dipole is the saddle's less the mean over the lowest form's orientations, and a positive migration volume means that pressure raises the barrier. Under biaxial strain the crystal is a film on the named plane with a free face, and under uniaxial stress a bar along the named direction with free sides, both by linear elasticity. Slopes are for the printed orientation under each equivalent plane or direction. The series takes at each sign the one that lowers the energy most, as if the defect could turn, and does so for the form and the saddle separately, so it gives the easiest copy of this hop, which needn't be enough for long-range travel. The barrier's slopes hold only while a strain splits the lowest form's orientations by less than kT.", "notes": ["This charge needn't be the stable one at a given Fermi level.", "At a volume change of +1.5% in r²SCAN, the saddle may have changed its form, as an atom moved 0.42 Å."], "host_crystal": {"space_group": "F-43m", "a_b_c_Å": {"r²SCAN": [6.114, 6.114, 6.114], "HSE06": [6.146, 6.146, 6.146], "PBEsol": [6.066, 6.066, 6.066]}, "volume_per_atom_Å3": {"r²SCAN": 28.57, "HSE06": 29.02, "PBEsol": 27.9}, "bulk_modulus_GPa": {"r²SCAN": 50, "HSE06": 48, "PBEsol": 50}, "elastic_constants_in_r²SCAN_GPa": {"C11": 72, "C12": 39, "C44": 34}, "band_gap_eV": {"r²SCAN": 1.8, "HSE06": 2.16, "PBEsol": 1.24}, "gap_under_pressure_meV_per_GPa": {"r²SCAN": 101.0, "HSE06": 109.3, "PBEsol": 94.1}}, "lowest_form": {"charge": 2, "net_spin_μB": 0, "structure_in_r²SCAN": {"point_group_within_0.04_Å": "-43m", "in_words": "One Ca lies between the sites, with 4 Zn at 2.93 Å and 6 Te at 3.10 Å.", "nearest_atoms_Å": ["Ca 0.00 0.00 0.00", "Zn 1.69 -1.69 1.69", "Zn -1.69 1.69 1.69", "Zn -1.69 -1.69 -1.69", "Zn 1.69 1.69 -1.69", "Te -3.10 0.00 0.00", "Te 0.00 -3.10 0.00", "Te 3.10 0.00 0.00", "Te 0.00 3.10 0.00", "Te 0.00 0.00 3.10", "Te 0.00 0.00 -3.10"]}, "Bader_charges_and_volumes_in_r²SCAN": "Ca +1.38 e and 13.0 Å³; the perfect host's Te -0.61 e and 40.1 Å³; the perfect host's Zn +0.61 e and 17.0 Å³", "elastic_dipole_eV": {"r²SCAN": [11.0, 11.0, 11.0, 0.0, 0.0, 0.0], "HSE06": [10.5, 10.5, 10.5, 0.0, 0.0, 0.0], "PBEsol": [10.6, 10.6, 10.6, 0.0, 0.0, 0.0]}, "relaxation_volume_Å3": {"r²SCAN": 35.5, "HSE06": 35.3, "PBEsol": 33.8}, "relaxation_volume_with_the_Fermi_level_at_the_conduction_band_Å3": {"r²SCAN": 67.9, "HSE06": 70.3, "PBEsol": 63.9}}, "saddle": {"charge": 2, "net_spin_μB": 0, "structure_in_r²SCAN": {"point_group_within_0.04_Å": "1", "in_words": "One Ca lies between the sites, with 3 Te at 2.81 to 2.91 Å and 3 Zn at 3.04 to 3.08 Å. One Zn has 3 Te at 2.53 to 2.69 Å and 1 Ca at 3.07 Å, and lies 1.06 Å from a site of Zn, which in the perfect crystal has 4 neighbours at a mean 2.65 Å. The host's other largest moves are Te by 0.50 Å, Te by 0.45 Å, Zn by 0.45 Å and Zn by 0.42 Å.", "nearest_atoms_Å": ["Zn 0.65 -1.39 0.00", "Ca -0.65 1.39 0.00", "Te 1.58 -2.42 2.11", "Te -1.56 -2.29 -1.02", "Te 1.81 0.66 -1.29", "Te -1.93 0.75 2.42", "Te -1.70 3.88 -1.08", "Zn -3.45 2.29 0.78", "Zn -0.09 2.45 -2.83", "Zn 3.27 -1.02 -2.81"]}, "Bader_charges_and_volumes_in_r²SCAN": "Ca +1.40 e and 14.7 Å³; Zn +0.51 e and 19.0 Å³", "elastic_dipole_eV": {"r²SCAN": [15.4, 12.9, 14.9, -0.9, -5.3, -3.8], "HSE06": [14.9, 12.7, 14.4, -0.9, -4.9, -3.8], "PBEsol": [14.4, 11.8, 14.0, -0.6, -5.1, -3.4]}, "relaxation_volume_Å3": {"r²SCAN": 46.4, "HSE06": 47.2, "PBEsol": 42.6}, "relaxation_volume_with_the_Fermi_level_at_the_conduction_band_Å3": {"r²SCAN": 78.7, "HSE06": 82.3, "PBEsol": 72.8}}, "hop": {"largest_moves_between_its_ends": "Ca by (1.5, 1.5, 1.5) Å", "barrier_eV": {"r²SCAN": 1.35, "HSE06": 1.32, "PBEsol": 1.35}, "migration_dipole_eV": {"r²SCAN": [4.3, 1.9, 3.9, -0.9, -5.3, -3.8], "HSE06": [4.4, 2.2, 4.0, -0.9, -4.9, -3.8], "PBEsol": [3.8, 1.2, 3.4, -0.6, -5.1, -3.4]}, "migration_volume_Å3": {"r²SCAN": 10.9, "HSE06": 12.0, "PBEsol": 8.9}, "slopes_of_the_barrier": {"meV_per_%_of_biaxial_strain": {"(0 0 1)": {"r²SCAN": -20, "HSE06": -24, "PBEsol": -12}, "(0 1 0)": {"r²SCAN": -62, "HSE06": -60, "PBEsol": -59}, "(1 0 0)": {"r²SCAN": -11, "HSE06": -15, "PBEsol": -3}}, "meV_per_%_of_strain_under_uniaxial_stress": {"[1 1 0]": {"r²SCAN": 28, "HSE06": 27, "PBEsol": 29}, "[1 -1 0]": {"r²SCAN": -48, "HSE06": -50, "PBEsol": -41}, "[1 0 -1]": {"r²SCAN": -84, "HSE06": -80, "PBEsol": -81}, "[0 1 1]": {"r²SCAN": 4, "HSE06": 2, "PBEsol": 5}, "[0 1 -1]": {"r²SCAN": -15, "HSE06": -16, "PBEsol": -8}, "[1 0 1]": {"r²SCAN": 22, "HSE06": 20, "PBEsol": 23}}}, "classical_rates_with_an_assumed_prefactor_of_1e13_per_s": {"at_400_°C": {"log10_of_hops_per_s": {"r²SCAN": 2.9, "HSE06": 3.1, "PBEsol": 2.9}, "factor_at_1_GPa_of_pressure": {"r²SCAN": 0.31, "HSE06": 0.28, "PBEsol": 0.38}, "range_of_the_methods_in_decades": 0.2}}}, "agreement_of_the_methods": "Each of the defect's volumes and slopes has 3 methods. Of the 13 that aren't close to zero, they agree on every sign, and their range is a median 11% of the largest size.", "series_in_r²SCAN": {"hydrostatic_pressure": {"volume_change_%": [-1.5, 0.0, 1.5], "pressure_GPa": [0.77, 0.0, -0.72], "lowest_form": {"mean_distance_from_Ca_to_its_4_nearest_Zn_Å": [2.917, 2.931, 2.945]}, "saddle": {"mean_distance_from_Ca_to_its_3_nearest_Te_Å": [2.859, 2.864, 2.869]}, "barrier_eV": [1.398, 1.349, 1.294]}, "biaxial_strain_on_(0 0 1)_unless_another_is_named": {"strain_%": [-2.0, -1.0, 0.0, 1.0, 2.0], "stress_GPa": [-1.47, -0.71, 0.0, 0.66, 1.27], "volume_change_per_unit_strain": 0.91, "lowest_form": {"mean_distance_from_Ca_to_its_4_nearest_Zn_Å": [2.914, 2.922, 2.931, 2.94, 2.949]}, "saddle": {"plane": ["(1 0 0)", "(1 0 0)", null, "(0 1 0)", "(0 1 0)"], "mean_distance_from_Ca_to_its_3_nearest_Te_Å": [2.872, 2.868, 2.864, 2.876, 2.889]}, "barrier_eV": [1.338, 1.352, 1.349, 1.283, 1.208]}, "uniaxial_stress_along_[1 1 0]_unless_another_is_named": {"strain_%": [-1.0, 0.0, 1.0], "stress_GPa": [-0.69, 0.0, 0.66], "volume_change_per_unit_strain": 0.45, "lowest_form": {"mean_distance_from_Ca_to_its_4_nearest_Zn_Å": [2.927, 2.931, 2.936]}, "saddle": {"direction": ["[1 1 0]", null, "[1 0 -1]"], "mean_distance_from_Ca_to_its_3_nearest_Te_Å": [2.866, 2.864, 2.875]}, "barrier_eV": [1.319, 1.349, 1.264]}}, "run_times": ["r²SCAN relaxation and search for lower states of the perfect supercell, in the DFT code (256 atoms): 494 s on 32 vCPUs (AMD EPYC).", "r²SCAN relaxation and search for lower states, in the DFT code (257 atoms): 597 s on 32 vCPUs (Intel Xeon 6975P-C).", "r²SCAN relaxations and searches for lower states under strain of the perfect supercell, in the DFT code, 6 runs (256 atoms): 1,006 to 2,238 s each on 32 vCPUs (AMD EPYC 9755, Intel Xeon 6975P-C).", "r²SCAN relaxations and searches for lower states under strain, in the DFT code (257 atoms): 4,880 s on 32 vCPUs (AMD EPYC 9755).", "r²SCAN saddle search and search for lower states, in the DFT code (257 atoms): 2,423 s on 32 vCPUs (Intel Xeon 6975P-C).", "r²SCAN saddle searches and searches for lower states under strain, in the DFT code (257 atoms): 9,247 s on 32 vCPUs (Intel Xeon 6975P-C).", "HSE06 relaxation and search for lower states of the perfect supercell, in the DFT code (256 atoms): 110 s on one H100.", "HSE06 relaxation and search for lower states, in the DFT code (257 atoms): 111 s on one H100.", "HSE06 saddle search and search for lower states, in the DFT code (257 atoms): 127 s on one H100.", "PBEsol relaxation and search for lower states of the perfect supercell, in the DFT code (256 atoms): 418 s on 32 vCPUs (AMD EPYC 9755).", "PBEsol relaxation and search for lower states, in the DFT code (257 atoms): 355 s on 32 vCPUs (Intel Xeon 6975P-C).", "PBEsol saddle search and search for lower states, in the DFT code (257 atoms): 456 s on 32 vCPUs (Intel Xeon 6975P-C)."]}